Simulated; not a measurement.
{"material": "amorphous Si₆₂Y₃₈ oxynitride with 7% N", "family": "silicate, aluminate and oxynitride glasses", "design": {"Al": 0, "Mg": 0, "Sr": 0, "La": 0, "Y": 38, "Sc": 0, "Ta": 0, "Ti": 0, "nitrogen": 7}, "nominal_atomic_percent": {"Si": 22.55, "Y": 13.82, "O": 59.17, "N": 4.45}, "method": "A learned potential (a NEP fitted to r²SCAN) cooled 16 melts of about 401 atoms from 3917 K at 7 K/ps in LAMMPS. Anions were kept from pairing in the melts, and any percentage of N in the name is of the anions. The densities and neighbours are the potential's, at 300 K, over the 16 that stayed amorphous. The mean coordination counts the anions around a cation, which lie within 2.1 Å of Si and 3 Å of Y, or 0.1 Å more for nitrogen. The neighbours are counted in the same way. The rest are means over small cells, which the potential quenched faster. r²SCAN in the DFT code relaxed the atoms without spin, in a cell whose volume the potential had set, and HSE06 was run on the result. A gap lies between a cell's highest filled and lowest empty levels at Γ, so tail and defect states count. The formation energy is from the elements' crystals and O₂ and N₂ molecules, with no correction. The quench is many orders of magnitude faster than any real melt's, and the glass has no hydrogen or pores, so a deposited film may be denser or lighter. This composition may crystallise, unmix or lose nitrogen when it is really melted.", "check_against_measurements": {"summary": "This method's density was compared with 56 measurements on bulk silicate, aluminate and oxynitride glasses, of which 23 were new after the potential's last refit. It was 4% low on average and 11% low at worst, in the only glass with Ta, and a change between two glasses was off by 3.7% (root mean square). Only one glass had Ti, and every one with nitrogen also had Mg, Sr, Sc, Y or La. The number density is the same quantity over the known mean mass, so it has the same errors. No deposited film was compared, and nor was any gap, formation energy or coordination number.", "properties": {"density": {"bar": "met", "least_change_taken_as_resolved": "8%"}, "number density": {"bar": "met", "least_change_taken_as_resolved": "8%"}}}, "density_g_per_cm3": {"mean": 3.519, "standard_error": 0.007}, "atoms_per_nm3": {"mean": 73.791, "standard_error": 0.14}, "mean_coordination": {"mean": 4.975, "standard_error": 0.009}, "formation_energy_ev_per_atom": {"mean": -3.111, "standard_error": 0.012}, "r2scan_gap_ev": {"mean": 4.196, "standard_error": 0.107}, "hse06_gap_ev": {"mean": 5.164, "standard_error": 0.109}, "each_glass_density_g_per_cm3": [3.517, 3.494, 3.52, 3.583, 3.561, 3.526, 3.53, 3.479, 3.529, 3.492, 3.518, 3.547, 3.525, 3.482, 3.495, 3.514], "neighbours": {"Si": {"O": {"number": 3.554, "distance_angstrom": 1.638}, "N": {"number": 0.451, "distance_angstrom": 1.711}}, "Y": {"O": {"number": 6.194, "distance_angstrom": 2.374}, "N": {"number": 0.363, "distance_angstrom": 2.495}}}, "small_cells": {"asked": 6, "relaxed": 6, "with_hse06": 6, "whose_relaxation_ended_early": 0, "with_crystalline_order": 0}, "run_times": ["a learned potential's quench at 7 K/ps in LAMMPS, 4 melts to a run, 4 runs (396 to 404 atoms): 4,091 to 4,144 s each on 4 vCPUs (AMD EPYC).", "a learned potential's quench of 6 small cells in LAMMPS (80 atoms): 228 s on 4 vCPUs (AMD EPYC).", "r²SCAN relaxation, 6 runs (77 to 82 atoms): 23 to 73 s each on 16 vCPUs (Intel Xeon).", "r²SCAN single point, 6 runs (77 to 82 atoms): 10 to 20 s each on 16 vCPUs (Intel Xeon).", "HSE06 single point, 6 runs (77 to 82 atoms): 25 to 33 s each on 16 vCPUs (Intel Xeon)."]}